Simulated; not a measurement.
{"formula": "Cu3VTe4", "space_group": "P-43m", "property": "vacancy", "of": {"defect": "Cu vacancy", "charge": 0}, "method": {"name": "r²SCAN+rVV10 supercell, relaxed in a fixed cell", "program": "dft", "known_error": "In 25 pure metals the vacancy's energy was 0.3 eV from the measured one on average and up to 1.1 eV off, and five vacancies other than O's in compounds with a gap were 0.2 to 1.1 eV too low; no alloy or metallic compound was checked, and of magnetic compounds only two oxides, whose O vacancies were 0.3 and 0.9 eV too high."}, "notes": ["It is in a supercell of 64 atoms that repeats every 11.7 Å.", "In the compound the chemical potential of Cu is at most its element's, and wherever it is lower, the vacancy costs less by as much.", "This functional tends to spread holes that may really be localised, with a distortion and a deep level, and no starting structure was made to localise a single one.", "Only the neutral defect was calculated, though in a crystal with a gap a charged one may cost less.", "The values leave out spin–orbit coupling.", "The remaining notes are on the crystal's structure and ground state.", "r²SCAN+rVV10 puts Cu's and Ag's filled d levels too high, so such a compound's gap is typically 0.6 to 1.1 eV too narrow, and can close."], "structure": {"cell": {"a": 5.846}, "sites": [["Cu", "3c", 0, 0.5, 0.5], ["V", "1b", 0.5, 0.5, 0.5], ["Te", "4e", 0.2467, 0.2467, 0.2467]], "relaxed_in": "r²SCAN+rVV10", "starting_structure": "a calculated one from the Materials Project"}, "values": {"formation_energy_with_its_atom_put_in_its_element_eV": 0.81, "the_same_with_no_atom_moved_eV": 0.95, "element_as": "fcc Cu (space group Fm-3m)", "change_of_net_moment_muB": null}, "ground_state": {"method": "r²SCAN+rVV10", "program": "dft", "energy_above_hull_meV_per_atom": 0, "magnetic_order": "none"}, "notes_on_the_results": {"notes": ["Relaxing moves the nearest atoms: 4 Te by 0.13 Å inwards; 2 V by 0.03 Å outwards.", "It has no moment in this cell, where both spins share an odd number of electrons equally, though a lone vacancy would have at least one unpaired. The crystal's gap in r²SCAN+rVV10 is 0.73 eV, and the vacancy leaves 1.0 holes in the valence band or near it. Electrons or holes crowd the band of so small a cell, and an estimate of that, 0.08 eV, has been taken off the energy.", "A learned potential (PET-OMat) gave DFT its first guess, and found no other low minimum by pushing the atoms around this vacancy."]}, "run_times": {"this_property": ["The learned potential PET-OMat, relaxations of a supercell with a vacancy (63 atoms, 1 defect position): 39 s on 16 vCPUs (AMD EPYC).", "r²SCAN+rVV10 relaxation in a fixed cell, 2 runs (2×2×2 k-mesh, 4 steps): 24 s (64 atoms) and 42 s (63 atoms) on 16 vCPUs (AMD EPYC).", "r²SCAN+rVV10 single point, 4 runs (63 atoms): from 26 s (2×2×2 k-mesh) to 76 s (2×2×2 k-mesh, spin-polarised) on 16 vCPUs (AMD EPYC), summing to 3.8 min.", "r²SCAN+rVV10 single point (8 atoms, 4×4×4 k-mesh): 3 s on 4 vCPUs (AMD EPYC 9R45).", "Together these used 89 vCPU-minutes.", "Its runs, timed or not, include those on the perfect crystal, but not any shared ones behind its element's energy."]}}